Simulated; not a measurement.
{"formula": "ZrCo4Al", "space_group": "F-43m", "property": "electric field gradients and quadrupole couplings", "method": {"name": "r²SCAN", "program": "dft", "known_error": "In our tests on 74 crystals, none a known magnet or with a U, 83 quadrupole couplings lay typically 10% from the measured ones, but small ones can be far off, and in four salts with nearly degenerate d orbitals Fe's Mössbauer splittings were mostly 1.6 to 3 times too large."}, "notes": ["The gradients are for atoms at rest. Vzz is the tensor's principal value of largest size. A coupling is the size of eQVzz/h, for the isotope's tabulated quadrupole moment Q (Stone, IAEA, INDC(NDS)-0833, 2021).", "The gradients are those of the magnetic state, whose order, uneven filling of the orbitals or slight distortion can give a site a gradient or an asymmetry that the structure's symmetry forbids. Where it makes a site's atoms differ, the largest is given. An NQR line leaves out the hyperfine field of that order, which would split it.", "The remaining notes are on the crystal's structure and ground state.", "r²SCAN puts the magnetic metals Cr, Fe and Co too low in energy beside many of their compounds, so one that has been made can seem unstable, most of all where that element is among its competing phases.", "r²SCAN can give a metal moments that are too large, or that the real one lacks, and can choose the wrong order."], "values": {"sites": {"Zr": {"Vzz_1e21_V_per_m2": 0.0}, "Co": {"Vzz_1e21_V_per_m2": -4.66, "asymmetry": 0.0, "Vzz_axis": "along ⟨111⟩", "isotope": "59Co", "quadrupole_coupling_size_MHz": 47.3, "highest_NQR_line_MHz": 10.1}, "Al": {"Vzz_1e21_V_per_m2": 0.0}}}, "structure": {"cell": {"a": 6.787}, "sites": [["Zr", "4a", 0, 0, 0], ["Co", "16e", 0.6252, 0.6252, 0.6252], ["Al", "4c", 0.25, 0.25, 0.25]], "relaxed_in": "r²SCAN", "starting_structure": "a calculated one from the Materials Project"}, "ground_state": {"method": "r²SCAN", "program": "dft", "energy_above_hull_meV_per_atom": 79, "magnetic_order": "ferromagnetic"}, "notes_on_the_results": {"notes": ["Among the atoms of Co, Vzz lies along 4 different directions.", "By Löwdin's projections, Co's d orbitals hold 7.80 electrons, and dxy + dx²−y² − (dxz + dyz)/2 − dz² is +0.04, with z along the axis of Vzz. These counts move charge from anions to cations, so they compare only between sites with like neighbours, and to about 0.03 electron. A positive imbalance makes Vzz more positive, but uneven p orbitals, which aren't counted, often outweigh it."]}, "run_times": {"this_property": ["r²SCAN single point with electric field gradients (6 atoms, 17×17×17 k-mesh, spin-polarised): 21 s on 16 vCPUs (AMD EPYC).", "r²SCAN single point with electric field gradients (6 atoms, 13×13×13 k-mesh, spin-polarised): 2.1 min on 4 vCPUs (Intel Xeon).", "r²SCAN single point (6 atoms, 12×12×12 k-mesh, spin-polarised): 75 s on 4 vCPUs (Intel Xeon).", "Together these used 19 vCPU-minutes."]}}